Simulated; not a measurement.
{"formula": "RbCuTiSe2S", "space_group": "Cmcm", "property": "orbital make-up of the electronic states", "method": {"name": "r²SCAN, with Löwdin's projections of the states", "program": "our DFT code", "known_error": "In our tests on 61 crystals, our DFT code and VASP agreed within 0.05 eV on a centre and 1 point on a share nine times in ten, but another choice of orbitals often changes a share by 10 to 60% of itself, and typically moves a centre by 0.1 eV, or by 0.3 for an early metal's d and 0.7 for a metal's p."}, "notes": ["Our DFT code projects the states on free atoms' orbitals, made orthogonal by Löwdin's method, and our own script averages over energy, so counts and shares are approximate.", "A shell's centre is the mean energy of the middle 80% of its filled states, over all its element's atoms, and its marks are the means around their 10% and 90% points. Its count includes its share of the bonds, so a formally empty shell has one too.", "Energies are from the Fermi level, and states are counted down to −12 eV, or −17 for Rb 4p, Ti 3d, Se 4p and S 3p. A shell may have gaps between its marks, so its centre is a mean and needn't be a level. Weight in a distant band can pull a mark far out, and the centre too.", "Densities of states are of both spins, and are converged to about 5%, except beside narrow peaks and in dips. Those at the Fermi level are averaged over about 0.1 eV, so beside a steep edge they take in its tail.", "The empty d shell of Rb isn't projected on, though those of Ca, Sr and Ba are. So the other atoms' figures take in part of that weight, and can read up to about a fifth higher than they would beside one of those three.", "The rest of the states lies in shells that aren't named, such as most elements' outer s, or in no orbital, as between the atoms. Most metals' empty p shells aren't projected on, so their neighbours' counts and shares take in part of that weight.", "These states are calculated without spin–orbit coupling, which would split Rb 4p and Se 4p.", "The remaining notes are on the crystal's structure and ground state.", "r²SCAN puts Cu's and Ag's filled d levels too high, so such a compound's gap is typically 0.6 to 1.1 eV too narrow, and can close."], "values": {"filled_shells": {"Rb 4p": {"electrons_per_atom": 6.0, "centre_eV": -11.69, "lower_mark_eV": -12.1, "upper_mark_eV": -11.6}, "Cu 3d": {"electrons_per_atom": 9.6, "centre_eV": -2.87, "lower_mark_eV": -4.4, "upper_mark_eV": -1.2}, "Ti 3d": {"electrons_per_atom": 2.6, "centre_eV": -3.18, "lower_mark_eV": null, "upper_mark_eV": -1.1}, "Se 4p": {"electrons_per_atom": 4.8, "centre_eV": -3.24, "lower_mark_eV": -5.0, "upper_mark_eV": -1.2}, "S 3p": {"electrons_per_atom": 4.9, "centre_eV": -3.86, "lower_mark_eV": -5.6, "upper_mark_eV": -1.1}}, "states_at_the_fermi_level_per_eV_per_atom": 0.09, "mean_states_per_eV_per_atom_in_ranges_from_the_fermi_level": {"−1.5 to 0 eV": 0.48, "−0.3 to 0 eV": 0.051, "0 to 0.3 eV": 0.24, "0 to 1.5 eV": 0.67}, "shares_at_the_fermi_level_percent": {"Ti 3d": 71, "Se 4p": 12, "S 3p": 7, "Cu 3d": 6, "the rest": 5}, "states_at_the_fermi_level_per_eV_per_atom_of_its_element": {"Cu 3d": 0.033, "Ti 3d": 0.38, "Se 4p": 0.033, "S 3p": 0.035}}, "structure": {"cell": {"a": 3.721, "b": 15.138, "c": 9.705}, "sites": [["Rb", "4c", 0, 0.2603, 0.25], ["Cu", "4c", 0, 0.5328, 0.25], ["Ti", "4a", 0, 0, 0], ["Se", "8f", 0, 0.3836, 0.5442], ["S", "4c", 0, 0.9467, 0.25]], "relaxed_in": "r²SCAN", "starting_structure": "a calculated one from the Open Quantum Materials Database"}, "ground_state": {"method": "r²SCAN", "program": "our DFT code", "energy_above_hull_meV_per_atom": 36, "magnetic_order": "none"}, "notes_on_the_results": {"notes": ["Part of Ti 3d lies far down, among the s bands, which pull its lower mark down to −7.2 eV, so that isn't given as a value.", "Within 1.5 eV of the Fermi level the density of states, per eV and atom and averaged over about 0.1 eV, is highest (2.07) at +0.90 eV. It stays above half of that from +0.58 to +1.03 eV. Unaveraged, it is under 0.002, as in a gap or a very light band, from about +1.21 to +1.61 eV."]}, "run_times": {"this_property": ["Our DFT code, r²SCAN single point with density of states (12 atoms, 400 k-points, 2,268-point k-mesh for the density of states): 94 s on 16 vCPUs (Intel Xeon)."]}}